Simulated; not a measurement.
{"formula": "Mn7F16", "space_group": "R-3", "property": "lattice thermal conductivity", "of": {"temperature_K": 300}, "method": {"name": "the phonons' Boltzmann equation with three-phonon, four-phonon and isotope scattering but none by spins, and wave-like tunnelling between branches, on forces from r²SCAN+U", "program": "The DFT code, phono3py 4.13 and FourPhonon 1.3, with our own scripts for the force constants", "known_error": "In our tests near 300 K, some in PBEsol, crystals that were too anharmonic for this method or had imaginary modes came out at 0.3 to 4 times the measured value."}, "notes": ["An element's sites are numbered in the order in which the structure lists them.", "Wavevectors q are in the reciprocal axes of the conventional cell.", "The remaining notes are on the crystal's structure and ground state.", "In our tests on five chlorides and bromides, the gap in r²SCAN with a U was up to 1.5 eV too narrow. We have tested no fluoride, whose gap may be several eV too narrow.", "r²SCAN+U can choose the wrong magnetic order, or give one to a crystal that really has none."], "caution": "Some of these results are doubtful; see the notes after them.", "values": {"conductivity_W_per_m_K": null}, "structure": {"cell": {"a": 6.472, "c": 25.952}, "sites": [["Mn", "3a", 0, 0, 0], ["Mn", "18f", 0.0033, 0.3665, 0.887], ["F", "6c", 0, 0, 0.2366], ["F", "6c", 0, 0, 0.4289], ["F", "18f", 0.0173, 0.2798, 0.1379], ["F", "18f", 0.009, 0.2365, 0.9582]], "relaxed_in": "r²SCAN+U (U = 1.7 eV on Mn)", "starting_structure": "a calculated one from the Materials Project"}, "ground_state": {"method": "r²SCAN+U", "program": "dft", "energy_above_hull_meV_per_atom": 30, "magnetic_order": "antiferromagnetic"}, "notes_on_the_results": {"notes": ["The conductivity isn't settled, since at 300 K the calculated widths of its phonons are on average 11.2% of their frequencies, and we trust this perturbation theory only up to 8%. The fitted force constants give no imaginary phonon.", "The solution itself came to 1.07 W/(m K), as a mean over directions. That and the figures below may be far off, and count as no values. In our tests, crystals that were too anharmonic mostly came out at 0.4 to 0.9 times their measured conductivities, but CuI at 4 times. The force constants were fitted to the forces in 32 randomly displaced supercells, with Born charges found by perturbation theory with PBEsol+U, on the crystal as relaxed in that, with a U of 3.9 eV on Mn.", "By direction, the solution came to 1.00 W/(m K) in the plane of a and b, and 1.21 along c.", "The forces are those of the antiferromagnetic state that was calculated, at 0 K. Its spins then have less symmetry than the crystal, so the fit averages the force constants over their domains, and misses the harmonic forces by 0.8%. Heat that the spins carry is left out, and so is their scattering of phonons. That scattering would lower the lattice's part, above all where the spins are disordered. In our test at 300 K, MnF₂, MnO and MnTe, and NiO and Fe₂O₃ with a U, came out at 0.7 to 1.4 times their measured conductivities, but Cr₂O₃ at 3.4 times.", "The heat capacity is 2.63 MJ/(m³ K). In displacements as large as classical thermal motion's, the cubic forces are 21% of the harmonic ones. The strongest bonds set that figure, which says little of a loosely held atom. Over all the modes, most of which carry little heat, the phonons' widths are on average 11.2% of their frequencies. Four-phonon collisions make 25% of the scattering of those that carry the heat.", "Half of the heat is carried by phonons below 48 cm⁻¹, and nine tenths below 269, in a spectrum that reaches 588 and whose widest gap runs from 434 to 568. Half is carried by free paths of over 3.1 nm, in modes that hold 0.71% of the heat capacity. Half is carried by phonons that are faster than 2.3 km/s, and half by those that live longer than 1.4 ps. These medians follow whichever modes still carry the heat, so more scattering can raise them.", "By frequency, in steps of 50 cm⁻¹ from zero, the shares of the heat are 51, 18, 6, 7, 5, 7 and 2%, with 4% above 350. By branch, counted from the lowest at each wavevector, the first 6 carry 18, 32, 10, 3, 1 and 1%, and the other 63 together 35%.", "These are the 8 modes with the largest shares of the heat on this mesh of 225 wavevectors, each with its number of equivalent wavevectors, its frequency, speed and lifetime, and their joint share: branch 2 at q = (1/5, 0, 0), ×6, 34 cm⁻¹, 2.7 km/s, 6.0 ps, 9.1%; branch 2 at q = (0, 1/5, 1/3), ×6, 37 cm⁻¹, 2.7 km/s, 4.3 ps, 5.7%; branch 2 at q = (1/5, 0, 1/3), ×6, 35 cm⁻¹, 2.6 km/s, 3.9 ps, 4.8%; branch 3 at q = (0, 0, 1/3), ×2, 25 cm⁻¹, 5.6 km/s, 7.8 ps, 4.6%; branch 1 at q = (0, 0, 1/3), ×2, 11 cm⁻¹, 2.6 km/s, 24 ps, 3.1%; branch 2 at q = (0, 0, 1/3), ×2, 11 cm⁻¹, 2.6 km/s, 24 ps, 3.1%; branch 1 at q = (0, 1/5, 1/3), ×6, 32 cm⁻¹, 2.7 km/s, 1.9 ps, 2.5%; branch 1 at q = (1/5, 0, 0), ×6, 27 cm⁻¹, 2.3 km/s, 2.0 ps, 2.2%. The modes nearest Γ also stand for the longer waves that the mesh misses, so their shares, and those of the lowest frequencies, depend on the mesh. The four-phonon rates are sampled at random, so the lifetime and share of a mode that is scattered mostly that way can be far off.", "It would be 14% higher without four-phonon scattering, the same with one isotope of each element, and the same by relaxation times. Tunnelling between modes gives 65% of it, or 0.70 W/(m K), which is left out of the shares of the heat above. Our own correction for the longest sound waves, which phono3py's mesh samples poorly, gives 2% of the conductivity. In grains of 100 nm, whose walls scatter every phonon, it is 1.05 W/(m K), or 98% as much. That includes 0.70 W/(m K) of tunnelling, which was calculated again with the walls' scattering added to the modes' widths. Of the heat in those grains, tunnelling aside, half is carried below 52 cm⁻¹ and nine tenths below 273, and the lowest three branches carry 57%. With tunnelling, the conductivity within such a grain is 0.98 W/(m K) along a, 0.98 along b and 1.18 along c. Tunnelling isn't calculated again for the mean values without four-phonon scattering and with one isotope of each element, but is held at 0.70 W/(m K).", "By the fitted force constants, the lowest optical mode at Γ is 71 cm⁻¹, moving the atoms mostly perpendicular to c, with 97% of its kinetic energy on F (77% on F4 and 14% on F2); and the lowest mode of the waves that double the cell, at q = (0, 0, 3/2), is 42 cm⁻¹, moving the atoms mostly perpendicular to c, with 56% of its kinetic energy on Mn (56% on Mn2) and 44% on F (28% on F3). A mode can be low because its atoms are heavy, so these shares needn't show which atom is held most loosely.", "At 300 K its phonons are strongly damped. Heat then also shifts their frequencies, which is left out, and can change the value by a third or more.", "A separate calculation of its harmonic spectrum, by frozen waves, found no imaginary mode at its own wavevectors."]}, "run_times": {"this_property": ["Drawing of randomly displaced supercells: 3 s on 4 vCPUs (AMD EPYC).", "r²SCAN+U single point, 36 runs (spin-polarised): from 60 s (230 atoms, 2 k-points) to 11 min (230 atoms, 2×2×2 k-mesh) on 16 vCPUs, summing to 97 min.", "PBEsol+U single point, 2 runs (46 atoms, spin-polarised): 22 s (18 k-points) and 34 s (60 k-points) on 16 vCPUs (Intel Xeon).", "PBEsol+U relaxation (46 atoms, 18 k-points, spin-polarised, 6 steps): 22 s on 16 vCPUs (Intel Xeon).", "PBEsol+U single point with band energies, 2 runs (46 atoms, 60 k-points, spin-polarised): 81 s (bands at 81 k-points) and 1.9 min (bands at 44 k-points) on 16 vCPUs (Intel Xeon).", "PBEsol+U DFPT permittivity and Born charges with their ground state (46 atoms, 36 k-points, further k-points of its own for the field's response, spin-polarised): 1.7 min on 16 vCPUs (AMD EPYC).", "phono3py and FourPhonon, phonon Boltzmann transport with three-phonon scattering and randomly sampled four-phonon processes, after a fit of force constants to given forces (23 atoms, 225 three-phonon q-points): 6.1 min on 16 vCPUs (AMD EPYC).", "Together these used 29 vCPU-hours."]}}